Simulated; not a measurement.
{"formula": "GdTa3O9", "space_group": "P-1", "property": "electric field gradients and quadrupole couplings", "method": {"name": "r²SCAN", "program": "dft", "known_error": "In our tests on 74 crystals, none a known magnet or with a U, 83 quadrupole couplings lay typically 10% from the measured ones, but small ones can be far off, and in four salts with nearly degenerate d orbitals Fe's Mössbauer splittings were mostly 1.6 to 3 times too large."}, "notes": ["The gradients are for atoms at rest. Vzz is the tensor's principal value of largest size. A coupling is the size of eQVzz/h, for the isotope's tabulated quadrupole moment Q (Stone, IAEA, INDC(NDS)-0833, 2021). A site's number counts its element's sites in the structure's order.", "Spin–orbit coupling is left out, which can move the gradients at and beside Gd and Ta. In our tests it moved some heavy elements' by next to nothing, and Bi's in Bi₂Se₃ by over half.", "The gradient at Gd1 and Gd2 is less sure than the known error says: in our tests on three metals, Gd's was 0.4 to 1.6 times the measured one.", "The gradients are those of the magnetic state, whose order, uneven filling of the orbitals or slight distortion can give a site a gradient or an asymmetry that the structure's symmetry forbids. Where it makes a site's atoms differ, the largest is given. An NQR line leaves out the hyperfine field of that order, which would split it.", "The remaining notes are on the crystal's structure and ground state.", "In a wide-gap oxide of Ti, V, Nb, Ta, Mo or W, the gap in r²SCAN is typically 0 to 15% below the measured edge of absorption, by our tests.", "r²SCAN can choose the wrong magnetic order, or give one to a crystal that really has none."], "caution": "Some of these results are doubtful; see the notes after them.", "values": {"sites": {"Gd1": {"Vzz_1e21_V_per_m2": 6.39, "asymmetry": 0.97, "isotope": "155Gd", "quadrupole_coupling_size_MHz": 196, "highest_NQR_line_MHz": 112}, "Gd2": {"Vzz_1e21_V_per_m2": -8.81, "asymmetry": 0.51, "isotope": "155Gd", "quadrupole_coupling_size_MHz": 271, "highest_NQR_line_MHz": 141}, "Ta1": {"Vzz_1e21_V_per_m2": 11.0, "asymmetry": 0.51, "isotope": "181Ta", "quadrupole_coupling_size_MHz": 844, "highest_NQR_line_MHz": 176}, "Ta2": {"Vzz_1e21_V_per_m2": 11.4, "asymmetry": 0.52, "isotope": "181Ta", "quadrupole_coupling_size_MHz": 875, "highest_NQR_line_MHz": 182}, "Ta3": {"Vzz_1e21_V_per_m2": -11.1, "asymmetry": 0.61, "isotope": "181Ta", "quadrupole_coupling_size_MHz": 849, "highest_NQR_line_MHz": 175}, "Ta4": {"Vzz_1e21_V_per_m2": -9.75, "asymmetry": 0.44, "isotope": "181Ta", "quadrupole_coupling_size_MHz": 748, "highest_NQR_line_MHz": 157}, "Ta5": {"Vzz_1e21_V_per_m2": -9.29, "asymmetry": 0.7, "isotope": "181Ta", "quadrupole_coupling_size_MHz": 712, "highest_NQR_line_MHz": 145}, "Ta6": {"Vzz_1e21_V_per_m2": -9.64, "asymmetry": 0.97, "isotope": "181Ta", "quadrupole_coupling_size_MHz": 739, "highest_NQR_line_MHz": 142}, "O1": {"Vzz_1e21_V_per_m2": 2.99, "asymmetry": 0.36, "Vzz_axis": "at 22° to its shortest bond (to Ta)", "isotope": "17O", "quadrupole_coupling_size_MHz": 1.85, "highest_NQR_line_MHz": 0.542}, "O2": {"Vzz_1e21_V_per_m2": 2.78, "asymmetry": 0.45, "Vzz_axis": "at 23° to its shortest bond (to Ta)", "isotope": "17O", "quadrupole_coupling_size_MHz": 1.72, "highest_NQR_line_MHz": 0.498}, "O3": {"Vzz_1e21_V_per_m2": -2.52, "asymmetry": 0.96, "Vzz_axis": "at 88° to its shortest bond (to Ta)", "isotope": "17O", "quadrupole_coupling_size_MHz": 1.56, "highest_NQR_line_MHz": 0.415}, "O4": {"Vzz_1e21_V_per_m2": -2.34, "asymmetry": 0.65, "Vzz_axis": "at 74° to its shortest bond (to Ta)", "isotope": "17O", "quadrupole_coupling_size_MHz": 1.45, "highest_NQR_line_MHz": 0.405}, "O5": {"Vzz_1e21_V_per_m2": 2.51, "asymmetry": 0.92, "Vzz_axis": "at 15° to its shortest bond (to Ta)", "isotope": "17O", "quadrupole_coupling_size_MHz": 1.55, "highest_NQR_line_MHz": 0.416}, "O6": {"Vzz_1e21_V_per_m2": -2.36, "asymmetry": 0.67, "Vzz_axis": "at 74° to its shortest bond (to Ta)", "isotope": "17O", "quadrupole_coupling_size_MHz": 1.46, "highest_NQR_line_MHz": 0.409}, "O7": {"Vzz_1e21_V_per_m2": 2.96, "asymmetry": 0.29, "Vzz_axis": "towards a neighbouring Ta", "isotope": "17O", "quadrupole_coupling_size_MHz": 1.83, "highest_NQR_line_MHz": 0.54}, "O8": {"Vzz_1e21_V_per_m2": 1.28, "asymmetry": 0.49, "Vzz_axis": "at 20° to its shortest bond (to Ta)", "isotope": "17O", "quadrupole_coupling_size_MHz": 0.792, "highest_NQR_line_MHz": 0.228}, "O9": {"Vzz_1e21_V_per_m2": 1.08, "asymmetry": 0.35, "Vzz_axis": "at 16° to its shortest bond (to Ta)", "isotope": "17O", "quadrupole_coupling_size_MHz": 0.668, "highest_NQR_line_MHz": 0.196}, "O10": {"Vzz_1e21_V_per_m2": 1.03, "asymmetry": 0.23, "Vzz_axis": "at 17° to its shortest bond (to Ta)", "isotope": "17O", "quadrupole_coupling_size_MHz": 0.639, "highest_NQR_line_MHz": 0.19}, "O11": {"Vzz_1e21_V_per_m2": 2.91, "asymmetry": 0.23, "Vzz_axis": "towards a neighbouring Ta", "isotope": "17O", "quadrupole_coupling_size_MHz": 1.8, "highest_NQR_line_MHz": 0.534}, "O12": {"Vzz_1e21_V_per_m2": -3.66, "asymmetry": 0.07, "Vzz_axis": "along a", "isotope": "17O", "quadrupole_coupling_size_MHz": 2.27, "highest_NQR_line_MHz": 0.679}, "O13": {"Vzz_1e21_V_per_m2": -2.36, "asymmetry": 0.54, "Vzz_axis": "at 82° to its shortest bond (to Ta)", "isotope": "17O", "quadrupole_coupling_size_MHz": 1.46, "highest_NQR_line_MHz": 0.418}, "O14": {"Vzz_1e21_V_per_m2": 2.3, "asymmetry": 0.93, "Vzz_axis": "towards a neighbouring Ta", "isotope": "17O", "quadrupole_coupling_size_MHz": 1.42, "highest_NQR_line_MHz": 0.381}, "O15": {"Vzz_1e21_V_per_m2": -2.17, "asymmetry": 0.85, "Vzz_axis": "at 76° to its shortest bond (to Ta)", "isotope": "17O", "quadrupole_coupling_size_MHz": 1.34, "highest_NQR_line_MHz": 0.364}, "O16": {"Vzz_1e21_V_per_m2": -2.09, "asymmetry": 0.66, "Vzz_axis": "at 82° to its shortest bond (to Ta)", "isotope": "17O", "quadrupole_coupling_size_MHz": 1.3, "highest_NQR_line_MHz": 0.362}, "O17": {"Vzz_1e21_V_per_m2": 2.4, "asymmetry": 0.65, "Vzz_axis": "towards a neighbouring Ta", "isotope": "17O", "quadrupole_coupling_size_MHz": 1.48, "highest_NQR_line_MHz": 0.416}, "O18": {"Vzz_1e21_V_per_m2": 2.28, "asymmetry": 0.72, "Vzz_axis": "towards a neighbouring Ta", "isotope": "17O", "quadrupole_coupling_size_MHz": 1.41, "highest_NQR_line_MHz": 0.39}}}, "structure": {"cell": {"a": 5.456, "b": 9.475, "c": 13.514, "alpha": 89.17, "beta": 90.29, "gamma": 89.99}, "sites": [["Gd", "2i", 0.2519, 0.0828, 0.4196], ["Gd", "2i", 0.2545, 0.4196, 0.0784], ["Ta", "2i", 0.2478, 0.4197, 0.3312], ["Ta", "2i", 0.245, 0.0796, 0.1698], ["Ta", "2i", 0.2529, 0.0899, 0.6701], ["Ta", "2i", 0.2554, 0.731, 0.4993], ["Ta", "2i", 0.2564, 0.7684, -0.0001], ["Ta", "2i", 0.249, 0.4111, 0.829], ["O", "2i", 0.0224, 0.6269, 0.0701], ["O", "2i", 0.0229, 0.876, 0.4309], ["O", "2i", 0.0354, 0.2067, 0.0886], ["O", "2i", -0.0204, 0.0311, 0.2647], ["O", "2i", 0.0373, 0.2978, 0.4152], ["O", "2i", -0.0124, 0.4633, 0.2315], ["O", "2i", 0.3252, 0.9254, 0.5732], ["O", "2i", 0.1853, 0.5868, 0.4087], ["O", "2i", 0.1868, 0.9176, 0.0858], ["O", "2i", 0.1925, 0.2537, 0.7471], ["O", "2i", 0.3227, 0.5712, 0.931], ["O", "2i", 0.3024, 0.243, 0.257], ["O", "2i", 0.5288, 0.1441, 0.0928], ["O", "2i", 0.4577, 0.5167, 0.2312], ["O", "2i", 0.4517, -0.0278, 0.2661], ["O", "2i", 0.5351, 0.3661, 0.4104], ["O", "2i", 0.4584, 0.3042, 0.9269], ["O", "2i", 0.5436, 0.8056, 0.4302]], "relaxed_in": "r²SCAN", "starting_structure": "a calculated one from the Materials Project"}, "ground_state": {"method": "r²SCAN", "program": "dft", "energy_above_hull_meV_per_atom": 25, "magnetic_order": "antiferromagnetic", "kind_of_order_is_decided_in_this_method": false}, "notes_on_the_results": {"notes": ["By Löwdin's projections, O1's p orbital along the axis of Vzz holds 1.62 electrons, and the two across it 1.69 each on average; O12's p orbital along the axis of Vzz holds 1.71 electrons, and the two across it 1.63 each on average; O7's p orbital along the axis of Vzz holds 1.63 electrons, and the two across it 1.69 each on average. These counts move charge from anions to cations, so they compare only between sites with like neighbours, and to about 0.03 electron. In our tests an imbalance of under 0.2 electron followed the gradient poorly.", "Where the asymmetry is near 1, Vzz's sign and axis say little.", "The remaining notes are on the crystal's structure and ground state.", "The crystal's relaxation moved far from the starting structure.", "The crystal lies 25 meV per atom above another structure of this formula, one from the Materials Project in space group P2_1/m.", "The magnetic order is undecided, since the lowest states are too close to rank with confidence."]}, "run_times": {"this_property": ["r²SCAN single point with electric field gradients (52 atoms, 60 k-points, spin-polarised): 5.9 min on 16 vCPUs (AMD EPYC).", "r²SCAN single point (52 atoms, 60 k-points, spin-polarised): 6.6 min on 16 vCPUs (AMD EPYC).", "Together these used 3.3 vCPU-hours."]}}